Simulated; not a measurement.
{"formula": "Na4NiCo3O8", "space_group": "R-3m", "property": "magnetocrystalline anisotropy and orbital moments", "method": {"name": "r²SCAN with spin–orbit coupling, by second variation with a local stand-in for r²SCAN's exchange–correlation kernel in the spins' response", "program": "dft", "known_error": "On 20 ferromagnetic metals in our tests, given their measured structures and orders, it had the measured easy direction for 15 and the anisotropy constant within a factor of two for 10, but another order can reverse its sign."}, "notes": ["The finest k-mesh has 2,560 points, with 91 empty bands and a smearing of 0.1 eV.", "The remaining notes are on the crystal's structure and ground state.", "r²SCAN+U can choose the wrong magnetic order, or give one to a crystal that really has none."], "caution": "The crystal's structure or ground state is in some doubt; see the notes after the results.", "structure": {"cell": {"a": 5.793, "c": 15.585}, "sites": [["Na", "3a", 0, 0, 0], ["Na", "9e", 0.5, 0, 0], ["Ni", "3b", 0, 0, 0.5], ["Co", "9d", 0.5, 0, 0.5], ["O", "6c", 0, 0, 0.2306], ["O", "18h", 0.1626, 0.8374, 0.1024]], "relaxed_in": "r²SCAN+U (U = 2.4 eV on Ni and 2.3 eV on Co)", "starting_structure": "a guess, made by putting other elements into another crystal's structure, and relaxing or resizing it with learned potentials"}, "values": {"anisotropy_constant_MJ_per_m3": null}, "ground_state": {"method": "r²SCAN+U", "program": "dft", "energy_above_hull_meV_per_atom": 10, "magnetic_order": "ferromagnetic"}, "notes_on_the_results": {"notes": ["None of the figures below is given as a value, since it is an oxide or a halide that comes out as a metal, which is often false and then spoils the anisotropy.", "Spin–orbit coupling is added to the collinear state by second variation. In r²SCAN the spin moments within atomic spheres are Ni 1.09, Co −0.05 μB. This calculation leaves out the U, so its moments and gap differ from the ground state's. The net spin moment gives μ₀M = 0.08 T.", "The spins come out lying in the plane at right angles to c. Along c they cost 0.0340 meV per magnetic atom more, so K = −0.0361 MJ/m³, to within about 0.0006 from the k-points and their smearing.", "Orbital moments within atomic spheres, in second variation, with the spins along c and then along a, and positive where parallel to the atom's spin: Ni 0.046 and 0.043; Co 0.002 and 0.002 μB.", "The remaining notes are on the crystal's structure and ground state.", "The Ni ions lie on a symmetry axis and, by a rough count from the net moment, may have their d level partly filled. Uniform strains that split it led to no clearly lower state, but no run started from a Jahn–Teller distortion that alternates from ion to ion. So r²SCAN+U could have missed a gap that needs such a distortion, or an order of the orbitals or charges.", "The ground state's Fermi level lies about 0.4 eV below a gap of about 1.7 eV, with 1 hole between them for every 16 atoms.", "The crystal comes out as a metal with its U, which suits insulators: a U favours moments, and an order of charges or orbitals that would open a gap can be missed."]}, "run_times": {"this_property": ["r²SCAN single point with force-theorem magnetic anisotropy, 2 runs (16 atoms, 320 k-points, spin-polarised): 56 s and 3.2 min (2,560-point k-mesh for the non-self-consistent bands) on 16 vCPUs (Intel Xeon).", "pymatgen, Ewald sums of magnetic dipoles: 1 s on 4 vCPUs (AMD EPYC).", "Together these used 67 vCPU-minutes."]}}